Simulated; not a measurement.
{"formula": "Ca2NiAsN", "space_group": "P4/mmm", "property": "optical response and colour of a metal", "method": {"name": "r²SCAN", "program": "dft", "known_error": "In our tests on 21 metals, its reflectance near 633 nm missed the measured one by 4 percentage points in the median, but by 19 to 28 in copper, TiN and AuAl₂, and in an earlier test by 38 in VN."}, "notes": ["The spectrum is that of independent particles, without local fields or spin–orbit coupling. The free electrons' damping isn't calculated, but taken as 0.1 eV. The transitions between bands are smeared by 0.1 eV, and their lifetimes, which would smooth peaks and dips, are left out.", "The lowest plasmon is taken as the first energy at which ε₁ rises through zero with an ε₂ under 2, or under 5 if that zero is sharp. The strongest peak of energy loss can lie far higher. Over 8 eV ε₁ often grazes zero, so the plasmon can be many eV wide, and another zero could have counted. Its energy hasn't been tested against measurement."], "caution": "Some of these results are doubtful; see the notes after them.", "structure": {"cell": {"a": 5.108, "c": 3.487}, "sites": [["Ca", "2e", 0, 0.5, 0.5], ["Ni", "1a", 0, 0, 0], ["As", "1c", 0.5, 0.5, 0], ["N", "1b", 0, 0, 0.5]], "relaxed_in": "r²SCAN", "starting_structure": "a calculated one from the Alexandria database"}, "values": {"unscreened_plasma_energy_of_free_electrons_eV": 4.62, "least_unscreened_plasma_energy_over_polarisations_eV": 1.76, "polarisation_of_plasmon_and_onset": "along c", "lowest_plasmon_eV": 9.32, "interband_onset_eV": null, "reflectance_percent": {"450 nm": 50, "550 nm": 49, "633 nm": 46, "650 nm": 46}, "permittivity_at_633_nm": {"ε1": 2.2, "ε2": 2.8}, "interband_ε2": {"0.5 eV": 12, "0.75 eV": 7.9, "1 eV": 7.6, "1.25 eV": 3.8, "1.5 eV": 2.6, "2 eV": 2.5, "3 eV": 7.7, "5 eV": 6.6}, "colour_CIELAB": {"L*": 75, "a*": -2, "b*": -1, "C*": 2}, "sunlight_absorbed_by_an_opaque_piece_percent": 53, "daylight_through_a_10_nm_film_percent": 46, "width_of_hyperbolic_range_eV": 1.64, "absorption_of_a_small_sphere_in_water_um2_per_um3": {"400 to 700 nm": 25, "700 to 1350 nm": 3.5}, "mean_interband_ε2_from_800_to_2500_nm": 6.3}, "ground_state": {"method": "r²SCAN", "program": "dft", "energy_above_hull_meV_per_atom": 73, "magnetic_order": "ferromagnetic", "kind_of_order_is_decided_in_this_method": false}, "notes_on_the_results": {"notes": ["A reflectance is a flat surface's at normal incidence, and the colour is that of its mirror reflection in daylight. They and ε are means over polarisations. The film is free-standing, and the sunlight is AM1.5G. The sphere is far smaller than the wavelength, and a value for a range is a mean over photon energy.", "The crystal is so anisotropic that the film is calculated from the whole tensor of ε, and not from its mean. The film's value is the daylight that passes through flat grains which are much wider than the wavelength, averaged over all their orientations, for unpolarised light that falls face on. A single crystal 10 nm thick would pass 34 to 55%, depending on its orientation. A film whose grains are far smaller than its thickness would pass 45%, by Bruggeman's effective medium. We haven't tested either model of the grains against a measured film, and grains of a size between them can give a value outside both.", "The free electrons' plasma energy is 4.62 eV (1.8 across c and 7.6 along c). The plasmon is given for light polarised along c, where the crystal conducts best. That polarisation's ε₁ first rises through zero at 3.84 eV, but with an ε₂ of 2.4 that is too damped to count as a plasmon. With such a loss a zero counts only if its width is under a fifth of its energy, and this one's width is 1.29 eV. The lowest zero that is sharp, or has little loss, is the plasmon at 9.32 eV.", "Up to 8 eV, the mean ε₂ of the transitions between bands has local peaks of 9.0 at 3.2 eV and 7.1 at 4.7 eV. For light polarised along c, the ε₂ of the transitions between bands is already over 1 at 0.3 eV, the lowest energy that is looked at, so no onset is given. A clear window, in which it stays under 1 just above the plasmon, is looked for only where the plasmon lies under 5 eV.", "At 633 nm, by axis, ε is 9.9 + 1.8i across c and −13 + 4.7i along c. Depending on the polarisation, it reflects 27% across c and 84% along c, a contrast of 57 points.", "Between 0.5 and 5 eV, a small sphere of it in water absorbs with its most prominent peak at 2.92 eV, where its cross-section for each volume is 78 μm² per μm³ and ε is −3.3 + 1.5i for the polarisation that absorbs most. The sphere's plasmon needs ε₁ near −3.5 and a small ε₂.", "From 1.17 eV to 2.81 eV the crystal is hyperbolic: ε₁ is negative for one polarisation and positive for another, and in both larger in size than ε₂. The loss matters least at 1.36 eV, where ε is 5.1 + 1.3i across c and −30 + 9.0i along c. Its lower end is set by the positive ε₁, and just beyond it ε is 2.8 + 2.9i across c. Its upper end is set by the positive ε₁, and just beyond it ε is 9.9 + 10i across c.", "These are the figures of the magnetic order that is given, and can change much with that order. The plasma energy and colour can be far off if the moments are false. Its free electrons move almost only along one direction. Such a metal often opens a gap by a Peierls distortion, which needs a larger cell or less symmetry than the relaxation allows.", "The remaining notes are on the crystal's structure and ground state.", "DFT often gives a metal weak moments that the real one lacks, so this one's may not be real."]}, "run_times": {"this_property": ["r²SCAN single point with independent-particle optics (5 atoms, 980 k-points, 490-point k-mesh for the optics, 73 bands, k·p interpolation between the k-points, spin-polarised): 60 s on 4 vCPUs (AMD EPYC)."]}}